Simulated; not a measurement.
{"formula": "Sm2O3", "space_group": "C2/m", "property": "relaxed structure and formation energy", "method": {"name": "r²SCAN", "program": "our DFT code", "known_error": "On compounds of trivalent lanthanides with 4f in the core in our tests, it missed measured volumes by 1.5% and five formation enthalpies by 0.1 eV per atom on average. Its competing phases and elements may have used any of our builds. Put on one zero, their energies agreed within 0.13 meV per atom in nine of ten, but about one magnetic run in fifty ended in another state."}, "notes": ["A learned potential took the relaxation's first steps, and DFT finished it. No distortion of lower symmetry was looked for, except any that an order of spins or orbitals brings, so the crystal may be unstable against one.", "The hull is built from a list of measured and predicted phases of these elements, in the same method. Most of those were relaxed by a learned potential and then loosely by DFT, which in a few left the potential's cell as it was.", "A label such as Sm1 counts that element's sites, in the structure's order.", "A real form can lie above another if it is made at high pressure or temperature. DFT can also misrank two forms, as r²SCAN puts rutile above anatase, and hcp Co above bcc.", "Sm is calculated as trivalent, with its 4f electrons held in the core, so their moment and levels are left out. Its PAW file is pslibrary's, regenerated with an added f projector that was set by agreement with VASP.", "The gap in r²SCAN is usually too narrow, unless a real 4f level lies inside it."], "values": {"formation_energy_eV_per_atom": -3.71, "energy_above_hull_meV_per_atom": 14, "band_gap_eV": 4.28, "gap_is_direct": false, "least_direct_gap_eV": 4.4, "density_g_per_cm3": 7.74, "volume_Å3_per_atom": 14.95, "magnetic_order_without_4f_moments": "none", "dimensions_of_bonding": 3, "is_polar": false, "nearest_neighbours_Å": {"Sm–O": 2.25}, "neighbours": {"Sm1": "7 O at 2.30 to 2.66 Å", "Sm2": "7 O (6 at 2.29 to 2.47 and 1 at 2.77 Å)", "Sm3": "6 O at 2.25 to 2.56 Å [SmO₆ octahedron, uneven bonds, angles 81 to 109°; 1 more O at 3.15 Å]", "O1": "6 Sm (4 at 2.56 and 2 at 2.77 Å)", "O2": "4 Sm (2 at 2.27, 1 at 2.31 and 1 at 2.43 Å)", "O3": "4 Sm (2 at 2.30, 1 at 2.36 and 1 at 2.66 Å)", "O4": "4 Sm (1 at 2.25, 1 at 2.29 and 2 at 2.31 Å)", "O5": "5 Sm (1 at 2.32, 2 at 2.47 and 2 at 2.54 Å)"}, "shortest_distances_of_other_pairs_Å": {"Sm–Sm": 3.33}, "lowest_mixture_of_other_formulas": [{"formula": "Sm7O12", "space_group": "R-3", "share_of_atoms": 0.76, "formation_energy_eV_per_atom": -3.315, "structure_is_by_analogy": true}, {"formula": "SmO", "space_group": "Fm-3m", "share_of_atoms": 0.24, "formation_energy_eV_per_atom": -2.995, "structure_is_from": "the Materials Project"}], "energy_above_that_mixture_meV_per_atom": -472}, "measured": ["Measured at an unlisted temperature: a = 14.197 Å, b = 3.627 Å, c = 8.856 Å and β = 99.99° (Schleid and Meyer, Journal of the Less-Common Metals 149, 73, 1989; COD 1530724). The relaxed volume is 0.1% smaller. In the measured cell, the relaxed fractional coordinates put every atom within 0.03 Å of its measured place.", "The measured enthalpy of formation is −3.779 eV per atom, at 298 K, by combustion and solution calorimetry, taken here to be of the form with space group C2/m (assessed by Konings et al., Journal of Physical and Chemical Reference Data, 2014).", "The measured isotropic shear modulus is 54.8 GPa, extrapolated to zero porosity, at room temperature, on polycrystals (quoted by Suchomel, thesis, 1975).", "The measured isotropic Young's modulus is 150 GPa, extrapolated to zero porosity, at 0 °C, from a fit to published data, on polycrystals (assessed by Munro, Journal of Research of the National Institute of Standards and Technology, 2004).", "The measured heat capacity is 22.9 J/(K·mol of atoms), at 298.15 K, from low-temperature heat-capacity measurements (assessed by Konings et al., Journal of Physical and Chemical Reference Data, 2014).", "The measured standard entropy is 30.12 J/(K·mol of atoms), at 298 K (assessed by Konings et al., Journal of Physical and Chemical Reference Data, 2014).", "The measured mean linear thermal expansion is 10.81 × 10⁻⁶/K, from 298 to 1,273 K, by interferometry, on a high-purity sample (Wilfong et al., Bureau of Mines Report of Investigations 6180, 1962).", "A measured enthalpy of formation is usually for about 298 K, and from the elements in their standard states. It includes zero-point motion and the heat that the compound and its elements take up from 0 K, which a calculated formation energy leaves out.", "Measured: density 7.43 g/cm³ (monoclinic).", "Measured: formation enthalpy -1815 kJ/mol (B-type (monoclinic), 298.15 K, combustion calorimetry).", "Measured: formation enthalpy -1823 kJ/mol (powder, 298.15 K, assessed combustion and solution calorimetry).", "Measured: formation enthalpy -1822.6 kJ/mol (monoclinic, 298 K).", "Measured on Sm2O3 (B-form, C2/m): optical gap 5.04 eV (film, 298 K, UV absorption edge).", "Measured: volume 14.97 Å³/atom (diffraction)."], "structure": {"cell": {"a": 14.229, "b": 3.614, "c": 8.856, "beta": 99.91}, "sites": [["Sm", "4i", 0.1348, 0, 0.4879], ["Sm", "4i", 0.1904, 0, 0.1377], ["Sm", "4i", 0.4663, 0, 0.188], ["O", "2a", 0, 0, 0], ["O", "4i", 0.027, 0, 0.6558], ["O", "4i", 0.2964, 0, 0.3743], ["O", "4i", 0.3248, 0, 0.0279], ["O", "4i", 0.3712, 0, 0.7155]], "relaxed_in": "r²SCAN", "before_relaxation": {"source": "a measured one from the Crystallography Open Database", "space_group": "C2/m", "cell": {"a": 14.197, "b": 3.627, "c": 8.856, "beta": 99.99}, "sites": [["Sm", "4i", 0.1346, 0, 0.49], ["Sm", "4i", 0.19, 0, 0.1378], ["Sm", "4i", 0.4663, 0, 0.1879], ["O", "2a", 0, 0, 0], ["O", "4i", 0.0259, 0, 0.6562], ["O", "4i", 0.2984, 0, 0.3738], ["O", "4i", 0.325, 0, 0.0265], ["O", "4i", 0.3711, 0, 0.7136]]}}, "notes_on_the_results": {"notes": ["Through its 7 O, Sm1 shares a face with 1 Sm, edges with 7 Sm, and corners with 6 Sm. Through its 7 O, Sm2 shares a face with 1 Sm, edges with 8 Sm, and corners with 6 Sm. Through its 6 O, Sm3 shares edges with 9 Sm, and corners with 5 Sm (Sm–O–Sm 115 to 180°).", "The formation energy is relative to rhombohedral Sm (with weak antiferromagnetic 5d moments in r²SCAN; another order or stacking of that metal may lie slightly lower) and O₂ molecules.", "The crystal lies 14 meV per atom above another structure of this formula, a measured one (COD 1537836) in space group Ia-3. That structure has a formation energy of −3.724 eV per atom and 16.3 Å³ per atom, and is listed with 40 atoms in its primitive cell. On its own mesh of k-points, that structure's gap is 4.3 eV in r²SCAN.", "The relaxed crystal is itself among the listed phases, one from the Materials Project, and the Materials Project or the COD lists a sample in its space group.", "Formation energies here have false steps from one lanthanide to the next. In our tests against measurement, and relative to La₂O₃, the sesquioxides in plain r²SCAN are bound too weakly by 0.4 eV for each Pr, 0.25 for Nd and 0.1 for Sm, and too strongly for Tb to Tm. The steps are smaller in alloys. The energy above the hull mostly cancels these steps. These calculations overstate the lanthanides' contraction. In our r²SCAN tests against measured cells, insulators' volumes were typically 2% too large with Pr or Nd and 1 to 2% too small with Dy to Tm, against 0.5% too large with Y, La or Lu. Sm's empty 4f level may really lie below the conduction band, and narrow the gap.", "No moments survive from a start with parallel spins.", "The band gap is indirect, from Γ to the zone-boundary point k = (1, 0, 0). The least direct gap lies at a point near k = (0.88, 0, −0.06). Here k is in the reciprocal axes of the conventional cell."]}, "run_times": {"relaxation_and_ground_state": ["Our DFT code, r²SCAN single point (15 atoms, 60 k-points, spin-polarised): 20 s on 4 vCPUs (AMD EPYC).", "Our DFT code, r²SCAN single point (15 atoms, 200 k-points): 6 s on 16 vCPUs (AMD EPYC).", "Our DFT code, r²SCAN relaxation (15 atoms, 60 k-points, 5 steps): 9 s on 16 vCPUs (AMD EPYC).", "Our DFT code, r²SCAN single point with band energies (15 atoms, 60 k-points, bands at 88 k-points): 11 s on 16 vCPUs (AMD EPYC).", "Our DFT code, r²SCAN single point with band energies, 2 runs (15 atoms, 60 k-points): 12 s (bands at 11 k-points) and 13 s (bands at 32 k-points) on 4 vCPUs (AMD EPYC).", "Together these used 9.9 vCPU-minutes."]}}